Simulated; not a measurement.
{"formula": "Mn3Sb", "space_group": "Pm-3m", "property": "Mössbauer parameters", "of": {"nucleus": "121Sb"}, "method": {"name": "r²SCAN", "program": "dft", "known_error": "In our tests its isomer shifts missed 16 measured ones by 0.5 mm/s on average, and its quadrupole couplings missed 83 measured ones of various elements, three of them Sb's, by 10% in the median."}, "notes": ["The parameters are for atoms at rest. Velocities are for the γ ray of 37.13 keV. The coupling is eQVzz, for the ground level's tabulated quadrupole moment Q of −543 mb (Stone, IAEA, INDC(NDS)-0833, 2021).", "The hyperfine field rests on the calculated magnetic order, leaves out its orbital and dipolar parts, and isn't given as a value. At Sb in Pd₂MnSb it was 15% too large (Phys. Rev. C 13, OSTI 7362589).", "The isomer shift is against InSb, from the density at the nucleus by a straight line that is fitted to the measured shifts of 16 sites. In our tests that line put InSb itself at +0.47 mm/s, and not at zero. How well it ranks similar crystals hasn't been tested.", "Spin–orbit coupling is left out, which can move the gradients at and beside Sb. In our tests it moved some heavy elements' by next to nothing, and Bi's in Bi₂Se₃ by over half.", "The gradients are those of the magnetic state, whose order, uneven filling of the orbitals or slight distortion can give a site a gradient or an asymmetry that the structure's symmetry forbids.", "The remaining notes are on the crystal's structure and ground state.", "r²SCAN can give a metal moments that are too large, or that the real one lacks, and can choose the wrong order.", "r²SCAN's large moments on Mn made several metals' volumes over 5% too large in our tests."], "caution": "The crystal's structure or ground state is in some doubt; see the notes after the results.", "values": {"sites": {"Sb": {"isomer_shift_mm_per_s": 2.01, "quadrupole_coupling_mm_per_s": -2.01, "Vzz_1e21_V_per_m2": 4.57, "asymmetry": 0, "Vzz_axis": "along ⟨100⟩", "contact_hyperfine_field_T": null}}}, "structure": {"cell": {"a": 4.022}, "sites": [["Mn", "3c", 0, 0.5, 0.5], ["Sb", "1a", 0, 0, 0]], "relaxed_in": "r²SCAN", "starting_structure": "a calculated one from the Materials Project"}, "ground_state": {"method": "r²SCAN", "program": "dft", "energy_above_hull_meV_per_atom": 57, "magnetic_order": "ferrimagnetic"}, "notes_on_the_results": {"notes": ["At Sb the calculation gives a contact hyperfine field of +16.6 T, counted as positive along the crystal's net spin moment.", "By Löwdin's projections, Sb's valence shell holds 1.67 s and 4.13 p electrons, of which the p orbital along the axis of Vzz holds 1.35 electrons, and the two across it 1.39 each on average. These counts move charge from anions to cations, so they compare only between sites with like neighbours, and to about 0.03 electron. In our tests an imbalance of under 0.2 electron followed the gradient poorly. In a few test crystals an s electron was worth about −19 mm/s of shift, and a p electron +1.", "The structure's symmetry would allow no gradient at Sb, but the magnetic order, or a distortion too slight to be shown, breaks that symmetry.", "The remaining notes are on the crystal's structure and ground state.", "The crystal lies 57 meV per atom above another structure of this formula, one built by analogy with a form of Mn₃As, in space group Cmcm.", "A non-collinear magnetic order, of which none was calculated, is likely to be lower.", "In its magnetic order, a distortion strains the crystal by up to 1.5%, which is averaged out in the structure that is given."]}, "run_times": {"this_property": ["r²SCAN single point with electric field gradients, 2 runs (4 atoms, spin-polarised): 39 s (5,850 k-points) and 66 s (14,896 k-points) on 16 vCPUs (AMD EPYC).", "r²SCAN single point (4 atoms, 3,456 k-points, spin-polarised): 72 s on 4 vCPUs (AMD EPYC).", "Together these used 33 vCPU-minutes."]}}